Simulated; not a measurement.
{"property": "hyperfine couplings of a paramagnetic defect, as ESR and ENDOR would see them", "host": "rutile SnO₂", "formula": "SnO2", "defect": "Co on a site of Sn", "symbol": "Co_Sn", "charge": -1, "spin_S": "2", "method": "Every coupling is calculated by DFT, and not measured, in the plane-wave PAW program VASP 6.6.1 (a patched build), with the tensors as in Szász, Hornos, Marsman and Gali (Phys. Rev. B 88, 075202). Each is under its method's name: the screened hybrid HSE06; DD-PBE0, an unscreened hybrid with a share of 1/ε∞ = 0.243 of exact exchange (with ε∞ from r²SCAN in our DFT code); the meta-GGA r²SCAN; or the GGA PBEsol. With less exact exchange a trapped carrier tends to spread further. The cell has 120 sites, on r²SCAN's lattice from our DFT code, with the Γ point alone, a cutoff of 400 eV and the PAW files Co_pv, O and Sn_d_GW. The starting structure and the spin came from an earlier search over sites, shapes and spins, in r²SCAN and HSE06 in our DFT code. HSE06 relaxed it at that spin, aiming at forces under 0.05 eV/Å. Each method was then made self-consistent at that one structure and spin, from HSE06's orbitals. The contact term includes VASP's perturbative term for the core's polarisation at Co and O, which VASP finds with a GGA's potential in every method. It leaves out the frozen core's polarisation at Sn. No zero-field splitting is given, since this method can't give one for spins on heavier atoms or on separate anions. The calculation is scalar-relativistic, with no spin–orbit coupling, and so has no g shift and no orbital term. It has no vibrations either. Nuclear spins, moments and abundances are from EasySpin's table, after Stone (IAEA INDC(NDS)-0658 and 0650).", "lab_check": "For transition-metal guests' own nuclei, the method missed its check against 28 measured couplings: HSE06's median error in a coupling's size was 39%, with 8 within 30%. DD-PBE0's was 39%, r²SCAN's 51% and PBEsol's 48%. Even the 16 d³ and d⁵ ions of V to Fe, which have little orbital moment, were all too small in size in HSE06, by 30 to 57%. The 5 d⁷ and d⁸ ions of Co, Ni and Cu, whose orbital term is left out, were all too large, by 15 to 216%. For nuclei other than transition-metal guests' own, the method passed its check against 73 measured couplings of 45 centres: HSE06's median error in a coupling's size was 7%, with 65 within 30%. DD-PBE0's was 7%, r²SCAN's 10% and PBEsol's 19%. HSE06's median error in 16 measured quadrupole couplings' sizes was 8%, and 58 of 71 centres had the point group of their source's model. Signs weren't checked, and many of the measured values were read from abstracts or from others' tables. Another 8 measured centres have no finished calculation.", "known_error": "In tests in HSE06 on a few centres, the largest coupling of the atom with the most spin changed by up to 7% in a cell twice as large (5 centres, in SiC, AlN, Si₃N₄ and HfO₂), by up to 3% with a higher cutoff and finer grids (9 centres), and by under 1% when relaxed further (10). In the first two of those tests, weaker couplings changed by up to 11% and 6%. All of those were at the Γ point. For five more centres in smaller cells of InGaZnO₄, In₂O₃ and ZnO, three of them at a mean-value point, the higher cutoff and finer grids changed none by over 4%. In narrower gaps the spin reaches further, and the errors are larger: for Se⁺ in Si, in PBEsol, 512 sites on a mesh changed the nearest Si's coupling by about 20%, and a weaker one by over a factor of two. Each PAW file was tested on a few small radicals or free ions, against all-electron X2C in PySCF in the same functional, with the coupling's operator by our own code. Each isotope below has VASP's error in a for the worst test with s-like spin, and for the worst with pure p or d spin, whose a comes from polarisation alone, where there was such a test. Those errors are percentages of the all-electron HSE06 value, and a positive one lies on the side away from zero. With p or d spin, much of r²SCAN's and PBEsol's difference from HSE06 in a is this error in the core's treatment, so b and the atoms' spins compare the functionals more fairly. The field gradients weren't tested in that way. Quadrupole couplings of B, Zn, Ga, Ge and In may be somewhat off. Searching 47 defects again, with three times the random moves, found a state that was over 0.1 eV lower at 5 of their 154 stable charges (3%), all in oxides.", "definitions": "Couplings are for H = S·A·I, with the state's whole spin S, and include the sign of the isotope's magnetic moment. The isotropic part a is the contact term. The axial part b is half of the dipolar principal value of largest size, so an axial tensor has a + 2b along its axis and a − b across it. At g = 2, 28.0 MHz splits a line by 1 mT. Vzz is the electric field gradient's principal value of largest size, and η is |Vxx − Vyy|/|Vzz|. In the methods other than HSE06, b and Vzz are from the principal values whose axes lie nearest to HSE06's. An atom's spin is the net spin, in electrons, of all the space that is nearer to it than to any other atom, so a vacancy's is shared among its neighbours. The parts by angular momentum are those within its PAW sphere, which misses much of a diffuse orbital and can take in some of a neighbour's. Places are in Å from the defect's middle. They and the axes are in the Cartesian frame of the primitive cell below. A small v is a vacancy.", "notes": ["Spin lies in the d shell of Co. Except in high-spin d⁵ and octahedral d³, the missing orbital term can change its couplings by up to a factor of three, or even their sign."], "structure_in_HSE06": {"in_words": "One Co lies on a 6-fold site of Sn, with 6 O at 2.01 to 2.04 Å.", "atoms_as_element_x_y_z_spin": ["Co 0.00 0.00 0.00 3.25", "O -1.42 -1.42 0.00 0.12", "O 1.43 1.42 0.00 0.12", "O -0.91 0.91 -1.58 0.11", "O 0.91 -0.91 -1.58 0.11", "O -0.91 0.92 1.58 0.11", "O 0.91 -0.91 1.58 0.11"]}, "spin_on_all_atoms_by_element": {"HSE06": {"Co": 3.25, "O": 0.74, "Sn": 0.01}, "DD-PBE0": {"Co": 3.24, "O": 0.74, "Sn": 0.01}, "r²SCAN": {"Co": 3.11, "O": 0.87, "Sn": 0.02}, "PBEsol": {"Co": 2.95, "O": 1.01, "Sn": 0.03}}, "isotopes": {"⁵⁹Co": {"I": "7/2", "γ/2π_MHz/T": 10.077, "Q_barn": 0.42, "natural_abundance_percent": 100.0, "tests_on_radicals": {"with pure d spin": {"all_electron_a_in_HSE06_MHz": -307, "VASP's_error_percent": {"HSE06": 6, "r²SCAN": 34, "PBEsol": 7}}}}, "¹¹⁹Sn": {"I": "1/2", "γ/2π_MHz/T": -15.966, "natural_abundance_percent": 8.59, "tests_on_radicals": {"with s-like spin": {"all_electron_a_in_HSE06_MHz": -4108, "VASP's_error_percent": {"HSE06": -2, "r²SCAN": -3, "PBEsol": 4}}, "with pure p spin": {"all_electron_a_in_HSE06_MHz": -1134, "VASP's_error_percent": {"HSE06": -9, "r²SCAN": -22, "PBEsol": 8}}, "VASP's_error_in_b_in_HSE06_percent": 0}}, "¹⁷O": {"I": "5/2", "γ/2π_MHz/T": -5.774, "Q_barn": -0.0256, "natural_abundance_percent": 0.038, "tests_on_radicals": {"with s-like spin": {"all_electron_a_in_HSE06_MHz": -275, "VASP's_error_percent": {"HSE06": 3, "r²SCAN": 15, "PBEsol": 6}}, "with pure p spin": {"all_electron_a_in_HSE06_MHz": -58.8, "VASP's_error_percent": {"HSE06": 5, "r²SCAN": 69, "PBEsol": 19}}, "VASP's_error_in_b_in_HSE06_percent": 2}}}, "about_the_shells": "No symmetry was imposed on the runs. The approximate point group has those of the crystal's operations that keep the nearby atoms within 0.07 Å (0.2 Å in a flexible network, if its bonds match), and the main spins and their couplings within 15%, in HSE06 or on a mesh if one was run. Spins and tensors are averaged over it, since the supercell and its k-point often have less symmetry than the defect. Where they split like nuclei by more than that, the group found is too low. A shell is the nuclei of one element that lie about as far from the defect's middle and whose principal values match within about 5% of the largest, by symmetry or by chance. Its values are their mean, and its place, neighbours and axis are those of one of them. Only the defect's own atoms, those with the most spin and the most strongly coupled are given, and none that lies nearly as close to the defect's image in the next cell. The values are for one frozen structure, whose spin can be gathered on fewer atoms than ESR finds. A real centre that hops or tunnels between like distortions shows their average, and one on another of the host's sites may differ.", "approximate_point_group": "D2h", "shells": [{"nucleus": "⁵⁹Co", "count": 1, "role": "the defect's own and the one with the most spin in HSE06", "place_Å": "0.00 0.00 0.00", "neighbours": "6 O at 2.01 to 2.04 Å", "spin_on_each_atom": {"HSE06": 3.249, "DD-PBE0": 3.244, "r²SCAN": 3.113, "PBEsol": 2.953}, "spin_in_its_sphere_in_HSE06": {"p": 0.003, "d": 3.219}, "isotropic_a_MHz": {"HSE06": -172, "DD-PBE0": -172, "r²SCAN": -145, "PBEsol": -132}, "core's_part_of_a_in_HSE06_MHz": -213, "axial_b_MHz": {"HSE06": 47.0, "DD-PBE0": 46.9, "r²SCAN": 41.5, "PBEsol": 40.3}, "principal_values_in_HSE06_MHz": [-234, -204, -77.9], "axis_of_b_in_HSE06": "0.71 0.71 0.00", "quadrupole_coupling_eQVzz/h_MHz": {"HSE06": 221, "DD-PBE0": 220, "r²SCAN": 192, "PBEsol": 184}, "η_in_HSE06": 0.14}, {"nucleus": "¹¹⁹Sn", "count": 2, "place_Å": "0.00 0.00 3.15", "from_the_nearest_atom_with_the_most_spin_Å": 3.15, "neighbours": "6 O at 2.04 to 2.09 Å", "spin_on_each_atom": {"HSE06": 0.0, "DD-PBE0": 0.0, "r²SCAN": -0.001, "PBEsol": 0.0}, "spin_in_its_sphere_in_HSE06": {"s": -0.003, "f": 0.001}, "isotropic_a_MHz": {"HSE06": 37.2, "DD-PBE0": 37.0, "r²SCAN": 55.5, "PBEsol": 70.6}, "axial_b_MHz": {"HSE06": 0.54, "DD-PBE0": 0.54, "r²SCAN": 0.53, "PBEsol": 0.69}, "principal_values_in_HSE06_MHz": [38.3, 36.8, 36.4], "axis_of_b_in_HSE06": "0.71 0.71 0.00"}, {"nucleus": "¹⁷O", "count": 2, "place_Å": "1.43 1.42 0.00", "from_the_nearest_atom_with_the_most_spin_Å": 2.01, "neighbours": "1 Co at 2.01 Å and 2 Sn at 2.05 Å", "spin_on_each_atom": {"HSE06": 0.122, "DD-PBE0": 0.122, "r²SCAN": 0.138, "PBEsol": 0.143}, "spin_in_its_sphere_in_HSE06": {"s": 0.009, "p": 0.101}, "isotropic_a_MHz": {"HSE06": -18.4, "DD-PBE0": -18.4, "r²SCAN": -20.8, "PBEsol": -19.6}, "core's_part_of_a_in_HSE06_MHz": 3.99, "axial_b_MHz": {"HSE06": -3.34, "DD-PBE0": -3.33, "r²SCAN": -3.18, "PBEsol": -2.32}, "principal_values_in_HSE06_MHz": [-25.0, -16.4, -13.6], "axis_of_b_in_HSE06": "0.71 0.71 0.00", "quadrupole_coupling_eQVzz/h_MHz": {"HSE06": 6.36, "DD-PBE0": 6.34, "r²SCAN": 5.94, "PBEsol": 5.84}, "η_in_HSE06": 0.07}, {"nucleus": "¹⁷O", "count": 4, "place_Å": "0.91 -0.91 1.58", "from_the_nearest_atom_with_the_most_spin_Å": 2.04, "neighbours": "2 Sn at 2.03 to 2.04 Å and 1 Co at 2.04 Å", "spin_on_each_atom": {"HSE06": 0.107, "DD-PBE0": 0.108, "r²SCAN": 0.125, "PBEsol": 0.147}, "spin_in_its_sphere_in_HSE06": {"s": 0.008, "p": 0.09}, "isotropic_a_MHz": {"HSE06": -15.6, "DD-PBE0": -15.6, "r²SCAN": -17.2, "PBEsol": -15.3}, "core's_part_of_a_in_HSE06_MHz": 3.64, "axial_b_MHz": {"HSE06": -3.17, "DD-PBE0": -3.17, "r²SCAN": -2.89, "PBEsol": -2.57}, "principal_values_in_HSE06_MHz": [-21.9, -14.5, -10.3], "axis_of_b_in_HSE06": "0.40 -0.40 0.83", "quadrupole_coupling_eQVzz/h_MHz": {"HSE06": 5.72, "DD-PBE0": 5.7, "r²SCAN": 5.19, "PBEsol": 5.09}, "η_in_HSE06": 0.44}, {"nucleus": "¹¹⁹Sn", "count": 4, "place_Å": "2.35 2.34 -1.58", "from_the_nearest_atom_with_the_most_spin_Å": 3.68, "neighbours": "6 O at 2.05 to 2.09 Å", "spin_on_each_atom": {"HSE06": 0.002, "DD-PBE0": 0.002, "r²SCAN": 0.003, "PBEsol": 0.004}, "spin_in_its_sphere_in_HSE06": {"p": 0.001, "d": 0.002, "f": 0.001}, "isotropic_a_MHz": {"HSE06": -3.01, "DD-PBE0": -3.13, "r²SCAN": -9.19, "PBEsol": -31.1}, "axial_b_MHz": {"HSE06": -1.52, "DD-PBE0": -1.52, "r²SCAN": -1.5, "PBEsol": -1.65}, "principal_values_in_HSE06_MHz": [-6.04, -1.66, -1.32], "axis_of_b_in_HSE06": "-0.45 -0.45 0.77"}, {"nucleus": "¹¹⁹Sn", "count": 4, "place_Å": "2.34 -2.35 1.60", "from_the_nearest_atom_with_the_most_spin_Å": 3.68, "neighbours": "6 O at 2.03 to 2.09 Å", "spin_on_each_atom": {"HSE06": 0.002, "DD-PBE0": 0.002, "r²SCAN": 0.002, "PBEsol": 0.003}, "spin_in_its_sphere_in_HSE06": {"p": 0.001, "d": 0.002, "f": 0.001}, "isotropic_a_MHz": {"HSE06": -2.23, "DD-PBE0": -2.3, "r²SCAN": -3.64, "PBEsol": -11.8}, "axial_b_MHz": {"HSE06": -1.05, "DD-PBE0": -1.05, "r²SCAN": -1.0, "PBEsol": -1.2}, "principal_values_in_HSE06_MHz": [-4.32, -1.53, -0.84], "axis_of_b_in_HSE06": "-0.70 0.70 0.13"}, {"nucleus": "¹⁷O", "count": 2, "place_Å": "3.29 3.28 0.00", "from_the_nearest_atom_with_the_most_spin_Å": 4.65, "neighbours": "3 Sn at 2.06 to 2.07 Å", "spin_on_each_atom": {"HSE06": 0.008, "DD-PBE0": 0.008, "r²SCAN": 0.01, "PBEsol": 0.012}, "spin_in_its_sphere_in_HSE06": {"s": 0.001, "p": 0.007}, "isotropic_a_MHz": {"HSE06": -1.55, "DD-PBE0": -1.56, "r²SCAN": -2.15, "PBEsol": -2.96}, "core's_part_of_a_in_HSE06_MHz": 0.26, "axial_b_MHz": {"HSE06": -0.4, "DD-PBE0": -0.4, "r²SCAN": -0.45, "PBEsol": -0.43}, "principal_values_in_HSE06_MHz": [-2.35, -1.18, -1.13], "axis_of_b_in_HSE06": "0.71 0.71 0.00", "quadrupole_coupling_eQVzz/h_MHz": {"HSE06": 6.6, "DD-PBE0": 6.58, "r²SCAN": 6.34, "PBEsol": 6.47}, "η_in_HSE06": 0.19}, {"nucleus": "¹¹⁹Sn", "count": 4, "place_Å": "2.39 2.38 -4.80", "from_the_nearest_atom_with_the_most_spin_Å": 5.86, "neighbours": "6 O at 2.06 to 2.07 Å", "spin_on_each_atom": {"HSE06": 0.0, "DD-PBE0": 0.0, "r²SCAN": 0.0, "PBEsol": 0.0}, "isotropic_a_MHz": {"HSE06": 1.17, "DD-PBE0": 1.2, "r²SCAN": 1.9, "PBEsol": 2.73}, "axial_b_MHz": {"HSE06": -0.13, "DD-PBE0": -0.14, "r²SCAN": -0.15, "PBEsol": -0.18}, "principal_values_in_HSE06_MHz": [1.32, 1.28, 0.9], "axis_of_b_in_HSE06": "-0.45 -0.45 0.78"}], "agreement_between_methods": {"about": "Each is against HSE06. The overlap is 1 − Σ|s − s′|/Σ(|s| + |s′|) over all atoms, and is 1 where their spins are the same. The counts and the mean are over the shells above that have a principal value of 5 MHz or more in HSE06, and the mean is of the changes' sizes, in the principal value whose axis lies nearest to that of HSE06's largest. DD-PBE0 has nearly HSE06's share of exact exchange in this host, so their agreement is little test.", "DD-PBE0": {"overlap_of_the_atoms'_spins": 1.0, "shells_with_the_same_sign_of_a": "5 of 5", "same_strongest_shell": true, "mean_change_in_the_largest_principal_value_percent": 1}, "r²SCAN": {"overlap_of_the_atoms'_spins": 0.97, "shells_with_the_same_sign_of_a": "5 of 5", "same_strongest_shell": true, "mean_change_in_the_largest_principal_value_percent": 36}, "PBEsol": {"overlap_of_the_atoms'_spins": 0.93, "shells_with_the_same_sign_of_a": "5 of 5", "same_strongest_shell": true, "mean_change_in_the_largest_principal_value_percent": 118}}, "host_crystal": {"space_group": "P4_2/mnm", "primitive_cell_Å": ["0.0000 0.0000 3.2007", "4.7596 0.0000 0.0000", "0.0000 4.7596 0.0000"], "supercell_matrix": [[-2, 2, -1], [2, -1, -2], [-2, -2, 1]], "nearest_image_Å": 12.4}, "run_times": ["a rough start in PBEsol or PBEsol+U, an HSE06 relaxation, and the couplings in HSE06 and then in the three other methods, in VASP (120 atoms): 9,221 s on 16 vCPUs (AMD EPYC)."]}